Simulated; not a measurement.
{"formula": "Cs2SO4", "space_group": "Pnma", "property": "the optical frequencies, with the atoms that move in each", "method": {"name": "lattice dynamics at Γ, starting from the crystal as relaxed in vdW-DF-cx", "program": "VASP 6.6.1", "run_in": "vdW-DF-cx", "as_run": ["VASP calculated the vibrations at Γ from displacements in vdW-DF-cx, for the relaxed crystal."], "in_general": "The harmonic frequencies at the zone centre of the primitive cell are calculated in the ground state's own method and magnetic order, for a metal or an insulator. They leave out the longitudinal shift, anharmonicity and the rest of the zone, so they can't show that a crystal is stable. Against 15 or more crystals' measurements, r²SCAN's and HSE06's highest frequency was typically 2 or 3% off, more if soft. Our DFT code gives the force constants, or VASP the forces on displaced atoms, from which our own scripts take them. The scripts impose the crystal's symmetry and the acoustic sum rule, and find the modes."}, "notes": ["VASP calculated the vibrations at Γ from displacements in vdW-DF-cx, for the relaxed crystal."], "values": {"lowest_optical_vibration_at_Γ_in_cm⁻¹": 39, "highest_vibration_at_Γ_without_the_longitudinal_shift_in_cm⁻¹": 1093}, "structure": {"cell": {"a": 8.258, "b": 6.21, "c": 10.885}, "sites": [["Cs", "4c", 0.014, 0.25, 0.196], ["Cs", "4c", 0.3289, 0.25, 0.908], ["S", "4c", 0.2579, 0.25, 0.5831], ["O", "4c", 0.2035, 0.25, 0.4514], ["O", "4c", 0.4386, 0.25, 0.5906], ["O", "8d", 0.1922, 0.0529, 0.6453]], "relaxed_in": "vdW-DF-cx", "starting_structure": "a measured one from the Crystallography Open Database"}, "notes_on_the_results": {"notes": ["Optical vibrations at Γ in cm⁻¹, each with the element that has the largest share of its kinetic energy: 39 (80% Cs), 43 (87% Cs), 49 (78% Cs), 50 (93% Cs), 51 (89% Cs), 51 (99% Cs), 55 (96% Cs), 56 (80% Cs), 57 (97% Cs), 57 (99% Cs), 58 (98% Cs), 58 (79% Cs), 61 (89% Cs), 62 (98% Cs), 63 (94% Cs), 67 (93% Cs), 69 (94% Cs), 70 (98% Cs), 70 (88% Cs), 79 (86% Cs), 83 (89% Cs), 87 (74% O), 89 (72% O), 99 (74% O), 99 (58% O), 99 (69% O), 103 (63% O), 104 (76% O), 106 (62% O), 109 (49% O), 109 (57% O), 112 (91% O), 112 (89% O), 112 (98% O), 114 (96% O), 118 (63% O), 119 (97% O), 120 (80% O), 121 (82% O), 122 (75% O), 124 (79% O), 124 (82% O), 127 (71% O), 128 (86% O), 136 (67% O), 416 (100% O), 419 (100% O), 419 (100% O), 422 (100% O), 423 (100% O), 423 (100% O), 424 (100% O), 425 (100% O), 571 (78% O), 572 (78% O), 574 (79% O), 575 (78% O), 576 (78% O), 576 (78% O), 577 (78% O), 577 (78% O), 579 (78% O), 579 (80% O), 580 (79% O), 586 (81% O), 921 (100% O), 922 (100% O), 922 (100% O), 922 (100% O), 1037 (54% O), 1044 (54% O), 1044 (54% O), 1044 (54% O), 1044 (54% O), 1046 (54% O), 1047 (54% O), 1060 (55% O), 1072 (55% O), 1075 (54% O), 1090 (54% O), 1093 (54% O). In a polar crystal these are the transverse frequencies.", "Each element's frequency in cm⁻¹, if one of its atoms moved in every primitive cell, all in step, with the other atoms held, as a root mean square over sites and directions: Cs 66, S 766 and O 568. The root mean square of all the frequencies at Γ, with the three acoustic ones as zero, is 519 cm⁻¹."]}, "run_times": {"this_calculation": ["VASP, vdW-DF-cx forces in one displaced cell for Γ phonons, 26 runs (28 atoms, 24 k-points): 4.3 to 10 min each on 16 vCPUs, summing to 2.7 h."]}}